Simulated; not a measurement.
{"formula": "Rb2SrCdBr6", "space_group": "P2_1/c", "property": "effective masses", "method": {"name": "r²SCAN+rVV10 without spin–orbit coupling or phonons, as the bare bands' conductivity masses, averaged over each edge's carriers at 300 K", "program": "The DFT code and BoltzTraP2 26.3.1", "known_error": "We have no test on bands as narrow as its holes', whose masses depend strongly on the functional, and whose real carriers often hop as small polarons, while in our tests the electrons' masses of 12 semiconductors were 8% off HSE06's."}, "notes": ["A carrier's mass is the harmonic mean over directions.", "The distance to the next band is the least at one k-point, among the states within 0.1 eV of the edge.", "Spin–orbit coupling splits a degenerate valence top, and can make the holes' density-of-states mass lighter.", "Coordinates of k are in the reciprocal axes of the conventional cell.", "The remaining notes are on the crystal's structure and ground state.", "The gap of a halide in r²SCAN+rVV10 is typically 25 to 35% too narrow, by our tests."], "structure": {"cell": {"a": 7.641, "b": 8.093, "c": 13.461, "beta": 124.08}, "sites": [["Rb", "4e", 0.2794, 0.0776, 0.7524], ["Sr", "2a", 0, 0, 0], ["Cd", "2d", 0.5, 0, 0.5], ["Br", "4e", 0.1701, 0.0151, 0.2615], ["Br", "4e", 0.2453, 0.685, 0.0449], ["Br", "4e", 0.3662, 0.2062, 0.046]], "relaxed_in": "r²SCAN+rVV10", "starting_structure": "a calculated one from the Alexandria database"}, "values": {"electron_mass_mₑ": 0.47, "electron_masses_by_direction_mₑ": {"at 7° from a": 0.52, "across that direction": 0.45}, "electron_density_of_states_mass_mₑ": 0.45, "effective_density_of_conduction_states_at_300_K_per_cm3": 7.6e+18, "conduction_bottom_at": "Γ", "distance_to_the_next_conduction_band_eV": 0.26, "hole_mass_mₑ": 8.4, "hole_masses_by_direction_mₑ": {"along b": 7.6, "at 15° from a": 8.6, "at 15° from the normal to the ab plane": 9.3}, "hole_density_of_states_mass_mₑ": 12, "effective_density_of_valence_states_at_300_K_per_cm3": 1.1e+21, "valence_top_at": "zone-boundary point k = (0, 0.5, 0.5)", "distance_to_the_next_valence_band_eV": 0.0}, "ground_state": {"method": "r²SCAN+rVV10", "program": "dft", "energy_above_hull_meV_per_atom": 33, "magnetic_order": "none"}, "notes_on_the_results": {"notes": ["Two bands meet at the valence top, to within 5 meV."]}, "run_times": {"this_property": ["r²SCAN+rVV10 single point with band energies, 6 runs (20 atoms, 18 k-points): from 10 s (bands at 28 k-points) to 62 s (bands at 320 k-points) on 16 vCPUs (Intel Xeon), summing to 3.6 min.", "BoltzTraP2, band interpolation and Boltzmann transport (20 atoms, 18 bands, 477 irreducible k-points): 18 s on 4 vCPUs (AMD EPYC).", "Together these used 59 vCPU-minutes."]}}